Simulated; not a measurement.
{"formula": "Mo2N3", "space_group": "Cm", "property": "relaxed structure and formation energy", "method": {"name": "r²SCAN", "program": "dft", "known_error": "On compounds other than oxides and halides in our tests, it missed measured formation enthalpies by 0.06 eV per atom and volumes by 1.6% on average. Its competing phases and elements may have used one too. Put on one zero, their energies agreed within 0.13 meV per atom in nine of ten, but about one magnetic run in fifty ended in another state."}, "notes": ["A learned potential took the relaxation's first steps, and DFT finished it. No distortion of lower symmetry was looked for, except any that an order of spins or orbitals brings, so the crystal may be unstable against one.", "The hull is built from a list of measured and predicted phases of these elements, in the same method. Most of those were relaxed by a learned potential and then loosely by DFT, which in a few left the potential's cell as it was.", "In our tests the cohesive energies of 22 transition metals missed by 0.4 eV per atom on average, and a compound carries its elements' errors in proportion.", "The states at the Fermi level are averaged over about 0.1 eV.", "A label such as Mo1 counts that element's sites, in the structure's order.", "The formation energy is relative to bcc Mo and N₂ molecules."], "caution": "Some of these results are doubtful; see the notes after them.", "values": {"formation_energy_eV_per_atom": -0.501, "energy_above_hull_meV_per_atom": 24, "cohesive_energy_eV_per_atom": 5.63, "band_gap_eV": 0.0, "states_at_fermi_level_per_eV_per_atom": 0.04, "unenhanced_sommerfeld_coefficient_mJ_per_K2_per_mol_of_atoms": 0.08, "density_g_per_cm3": 7.19, "volume_Å3_per_atom": 10.8, "magnetic_order": "none", "dimensions_of_bonding": 3, "is_polar": true, "nearest_neighbours_Å": {"Mo–N": 1.97}, "neighbours": {"Mo1": "6 N (3 at 2.06 and 3 at 2.07 Å) and 8 Mo at 2.71 to 2.91 Å [MoN₆ trigonal prism]", "Mo2": "6 N at 1.97 to 2.11 Å and 4 Mo (1 at 2.71, 1 at 2.88 and 2 at 2.95 Å) [MoN₆ octahedron, angles 81 to 94°]", "Mo3": "6 N (1 at 2.08, 4 at 2.09 and 1 at 2.11 Å) and 7 Mo at 2.85 to 2.95 Å [MoN₆ trigonal prism]", "N1 and N3": "4 Mo at 1.97 to 2.11 Å", "N2 and N4": "4 Mo at 2.07 to 2.11 Å"}, "lowest_mixture_of_other_formulas": [{"formula": "Mo5N6", "space_group": "P6_3/mcm", "share_of_atoms": 0.88, "formation_energy_eV_per_atom": -0.595, "structure_is_by_analogy": true}, {"formula": "N2", "space_group": "Pa-3", "share_of_atoms": 0.12, "formation_energy_eV_per_atom": -0.016, "structure_is_from": "the Materials Project"}], "energy_above_that_mixture_meV_per_atom": 24}, "structure": {"cell": {"a": 4.99, "b": 8.587, "c": 5.315, "beta": 108.44}, "sites": [["Mo", "2a", 0, 0, 0], ["Mo", "2a", 0.1849, 0, 0.5384], ["Mo", "4b", 0.0131, 0.3317, 0.0215], ["N", "2a", 0.5833, 0, 0.7653], ["N", "2a", 0.7721, 0, 0.2652], ["N", "4b", 0.0977, 0.1664, 0.7628], ["N", "4b", 0.2533, 0.1587, 0.263]], "relaxed_in": "r²SCAN", "before_relaxation": {"source": "a guess, made by putting other elements into another crystal's structure, and relaxing or resizing it with learned potentials", "space_group": "Cm", "cell": {"a": 4.987, "b": 8.6, "c": 5.34, "beta": 108.31}, "sites": [["Mo", "2a", 0, 0, 0], ["Mo", "2a", 0.187, 0, 0.5498], ["Mo", "4b", 0.0117, 0.3322, 0.0198], ["N", "2a", 0.5868, 0, 0.7627], ["N", "2a", 0.7689, 0, 0.2585], ["N", "4b", 0.0948, 0.1658, 0.7645], ["N", "4b", 0.2489, 0.1598, 0.2597]]}}, "notes_on_the_results": {"notes": ["Learned potentials relaxed some other structures of this formula and put them higher, and DFT didn't calculate them. The nearest is in space group P-1, and is estimated to lie about 300 meV per atom higher.", "The relaxed crystal is itself among the listed phases, one built by analogy with a form of W₂N₃.", "No lower state came from starting with parallel spins.", "It has no gap, as the valence and conduction bands overlap, by at least 0.30 eV.", "Its bands, in r²SCAN, touch or overlap only slightly, and that functional can close a real gap."]}, "run_times": {"relaxation_and_ground_state": ["The learned potential PET-MAD, first guess at the structure, which DFT may not use (10 atoms): 15 s on 4 vCPUs (AMD EPYC).", "r²SCAN single point, 2 runs (10 atoms): 12 s (288 k-points, light settings) and 15 s (100 k-points, spin-polarised) on 4 vCPUs (AMD EPYC).", "r²SCAN single point, 3 runs (10 atoms): from 7 s (768 k-points) to 11 s (288 k-points, spin-polarised, light settings) on 16 vCPUs, summing to 28 s.", "r²SCAN relaxation (10 atoms, 360 k-points, 7 steps): 8 s on 16 vCPUs (AMD EPYC).", "r²SCAN single point with band energies, 2 runs (10 atoms, 448 k-points): 13 s (bands at 583 k-points) and 38 s (bands at 2,121 k-points) on 16 vCPUs (AMD EPYC).", "r²SCAN single point with band energies, 2 runs (10 atoms, 448 k-points): 16 s (bands at 25 k-points) and 19 s (bands at 10 k-points) on 4 vCPUs (AMD EPYC).", "Together these used 28 vCPU-minutes."]}}